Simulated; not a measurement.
{"formula": "Zr5CuIn4", "space_group": "P4/mmm", "property": "optical response and colour of a metal", "method": {"name": "r²SCAN", "program": "dft", "known_error": "In our tests on 21 metals, its reflectance near 633 nm missed the measured one by 4 percentage points in the median, but by 19 to 28 in copper, TiN and AuAl₂, and in an earlier test by 38 in VN."}, "notes": ["The spectrum is that of independent particles, without local fields or spin–orbit coupling. The free electrons' damping isn't calculated, but taken as 0.1 eV. The transitions between bands are smeared by 0.1 eV, and their lifetimes, which would smooth peaks and dips, are left out.", "A reflectance is a flat surface's at normal incidence, and the colour is that of its mirror reflection in daylight. They and ε are means over polarisations. The film is free-standing and has that mean ε, and the sunlight is AM1.5G. The sphere is far smaller than the wavelength, and a value for a range is a mean over photon energy. The dip is the lowest clear local minimum from 390 to 750 nm, and its place is only rough.", "The lowest plasmon is taken as the first energy at which ε₁ rises through zero with an ε₂ under 2, or under 5 if that zero is sharp. The strongest peak of energy loss can lie far higher. Over 8 eV ε₁ often grazes zero, so the plasmon can be many eV wide, and another zero could have counted. Its energy hasn't been tested against measurement."], "structure": {"cell": {"a": 3.13, "c": 21.383}, "sites": [["Zr", "1a", 0, 0, 0], ["Zr", "2g", 0, 0, 0.2096], ["Zr", "2g", 0, 0, 0.417], ["Cu", "1d", 0.5, 0.5, 0.5], ["In", "2h", 0.5, 0.5, 0.1046], ["In", "2h", 0.5, 0.5, 0.3128]], "relaxed_in": "r²SCAN", "starting_structure": "a calculated one from the Alexandria database"}, "values": {"unscreened_plasma_energy_of_free_electrons_eV": 3.71, "least_unscreened_plasma_energy_over_polarisations_eV": 2.07, "polarisation_of_plasmon_and_onset": "across c", "lowest_plasmon_eV": 14.22, "interband_onset_eV": null, "reflectance_percent": {"450 nm": 45, "550 nm": 47, "633 nm": 47, "650 nm": 48}, "permittivity_at_633_nm": {"ε1": 2.2, "ε2": 16}, "dip_in_reflectance": {"wavelength_nm": 480, "reflectance_percent": 44}, "interband_ε2": {"0.5 eV": 66, "0.75 eV": 47, "1 eV": 34, "1.25 eV": 23, "1.5 eV": 17, "2 eV": 16, "3 eV": 15, "5 eV": 12}, "colour_CIELAB": {"L*": 74, "a*": 1, "b*": 2, "C*": 2}, "sunlight_absorbed_by_an_opaque_piece_percent": 45, "daylight_through_a_10_nm_film_percent": 29, "width_of_hyperbolic_range_eV": 0.0, "absorption_of_a_small_sphere_in_water_um2_per_um3": {"400 to 700 nm": 15, "700 to 1350 nm": 6.7}, "mean_interband_ε2_from_800_to_2500_nm": 35}, "ground_state": {"method": "r²SCAN", "program": "dft", "energy_above_hull_meV_per_atom": 34, "magnetic_order": "none"}, "notes_on_the_results": {"notes": ["The free electrons' plasma energy is 3.71 eV (4.3 across c and 2.1 along c). The plasmon is given for light polarised across c, where the crystal conducts best. That polarisation's ε₁ first rises through zero at 1.73 eV, but with an ε₂ of 17 that is too damped to count as a plasmon. The lowest zero that is sharp, or has little loss, is the plasmon at 14.22 eV.", "For light polarised across c, the ε₂ of the transitions between bands is already over 1 at 0.3 eV, the lowest energy that is looked at, so no onset is given. A clear window, in which it stays under 1 just above the plasmon, is looked for only where the plasmon lies under 5 eV.", "The absorption of a small sphere of it in water has no strong, clear peak between 0.5 and 5 eV, but rises to 41 μm² per μm³ by 5 eV. The sphere's plasmon needs ε₁ near −3.5 and a small ε₂.", "From 4.53 eV to 5.35 eV, ε₁ is negative for one polarisation and positive for another, and that is the widest of several such stretches. But to count as hyperbolic it has to be larger in size than ε₂ in both, and no such range is 0.05 eV wide. Within that stretch it comes nearest at 5.10 eV, where ε is −3.2 + 13i across c and 2.8 + 11i along c."]}, "run_times": {"this_property": ["r²SCAN single point with independent-particle optics (10 atoms, 288 k-points, 144-point k-mesh for the optics, 153 bands, k·p interpolation between the k-points): 2.2 min on 4 vCPUs (AMD EPYC)."]}}